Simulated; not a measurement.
{"conductor": "Al (fcc)", "boundary": "Σ89 (850)[001] symmetric tilt boundary", "disorientation_deg": 26.0, "series": ["The resistance of grain boundaries in Al (fcc): symmetric tilt about [001]", "The resistance of the Σ89 (850)[001] symmetric tilt boundary in cubic conductors"], "method": "Landauer transmission at zero bias between two semi-infinite perfect crystals, from plane-wave PAW DFT in our DFT code, in r²SCAN, PBEsol and LAK (the meta-GGA of Lebeda, Aschebrock and Kümmel), all on one structure. The junction's potential comes from a slab of 242 atoms, with about 15 Å or more of each crystal, k-points that span 38 Å or more, a Gaussian smearing of 0.1 eV and no search for lower electronic states. Each crystal's potential comes from a bulk run of its own. The plane waves fade out smoothly around 300 eV in r²SCAN, 300 eV in PBEsol and 570 eV in LAK. The conductance per area, G, is averaged over the electrons' energies at 300 K, with the atoms at rest, and is summed over 482 inequivalent k-points in r²SCAN, which the program refined. With G₁ and G₂ the perfect crystals' ballistic conductances, the specific resistance is 1/G − (1/G₁ + 1/G₂)/2, a formula that takes the arriving electrons' directions to be randomised. 1 fΩ m² is 10⁻¹⁵ Ω m². In r²SCAN, PBEsol and LAK we left out the program's second self-consistent run, at 300 K and on refined k-points.", "structure_found_by": "The clean boundary is flat, ordered and at 0 K. 1,836 trials on interatomic potentials, ranked by the learned potential PET-MAD, proposed its forms. r²SCAN relaxed the best in a periodic bicrystal, whose boundaries are about 16 Å apart, and this is the lowest that ended soundly, or the simplest that ties with it. It was then set between two perfect crystals at r²SCAN's lattice, which were held at the offset of that bicrystal's grains, and r²SCAN relaxed the 22 Å between them again, in a slab with about 7 Å or more of each.", "tests": "On 15 ordered grain boundaries in 11 conductors, 25 Å of each crystal in the slab changed the resistance by at most 0.5%. Relaxing a region about 10 Å thicker around each of those boundaries changed its resistance by at most 2%. As a second code, SIESTA with TBtrans repeated 200 of our smaller ordered boundaries in PBEsol, on the same structures and by the same formula. Of those, 95 had a guest, and 183 were drawn at random. It gave no result on 2 more. Our DFT code's whole resistance differed from SIESTA's by a median 1.3%, and by at most 20%.", "lab_check": "This method missed its lab check. As a share of what measured polycrystals show for each boundary crossed, which is itself uncertain by up to twofold, the median resistance of clean coincidence boundaries was about 90% in Al, 20% in Cu and 20% in Ni. Against less certain measurements it was about 50% in Au and 80% in Mo. Aluminium's coherent twin resisted 9 times as much as in its one measurement, in each of two programs. Earlier studies by this method missed too, as real boundaries in bulk metals resisted more than the calculated ones.", "results": {"r²SCAN": {"specific_resistance_fOhm_m2": 0.413, "conductance_per_fOhm_m2": 0.8828, "perfect_crystal's_ballistic_conductance_per_fOhm_m2": 1.39, "percent_of_channels_reflected": 36.5, "program's_estimate_of_the_k_sum's_error_in_the_conductance_percent": 0.7}, "PBEsol": {"specific_resistance_fOhm_m2": 0.363, "conductance_per_fOhm_m2": 0.9614, "perfect_crystal's_ballistic_conductance_per_fOhm_m2": 1.48, "percent_of_channels_reflected": 34.9, "program's_estimate_of_the_k_sum's_error_in_the_conductance_percent": 0.8}, "LAK": {"specific_resistance_fOhm_m2": 0.426, "conductance_per_fOhm_m2": 0.8628, "perfect_crystal's_ballistic_conductance_per_fOhm_m2": 1.36, "percent_of_channels_reflected": 36.7, "program's_estimate_of_the_k_sum's_error_in_the_conductance_percent": 0.7}}, "range_across_methods_as_percent_of_their_mean": 15.6, "resistivity_that_one_such_boundary_across_a_line_every_10_nm_would_add_uOhm_cm": {"r²SCAN": 4.13, "PBEsol": 3.63, "LAK": 4.26}, "copper_calculated_likewise": {"boundary": "Σ89 (850)[001] symmetric tilt boundary", "specific_resistance_fOhm_m2": {"r²SCAN": 0.128, "PBEsol": 0.126, "LAK": 0.132}, "this_boundary's_over_that": {"r²SCAN": 3.2, "PBEsol": 2.9, "LAK": 3.2}}, "the_boundary": {"about": "In r²SCAN, for the clean boundary in the periodic bicrystal. A bond joins atoms within 3.41 Å. An atom is disturbed if its neighbours lie, as a root mean square, over a tenth of the shortest bond from their places in either grain.", "lattice_constants_A": [3.995, 3.995, 3.995], "energy_J_m2": 0.631, "excess_volume_A3_per_A2": 0.43, "repeat's_area_A2": 75.3, "the_boundary's_plane_is": "no mirror or glide plane", "disturbed_atoms_per_nm2": 26.6, "net_bonds_missing_per_nm2": 12.0, "shortest_distances_A": {"bicrystal": {"Al–Al": 2.51}, "bulk": {"Al–Al": 2.82}}}, "its_electrons": {"method": "r²SCAN", "percent_reflected_at_0.15_eV_below_the_Fermi_level_at_it_and_0.15_eV_above": [35, 37, 36]}, "structure": {"repeat_in_the_plane_A": [[3.9947, 0.0, 0.0], [-1.9973, 18.8428, 0.0]], "lower_crystal": {"fills_the_heights_below_A": 4.849, "vectors_A": [[-3.9947, 0.0, 0.0], [-1.9973, -18.8428, 0.0], [1.9973, 7.1984, 0.2117]], "atoms_A": [["Al", 1.997, 8.681, 7.919]]}, "atoms_between_A": [["Al", 0.0, 2.115, 4.962], ["Al", 1.997, 9.305, 5.186], ["Al", 0.0, 16.501, 5.387], ["Al", 0.0, 4.859, 5.597], ["Al", 1.997, 12.054, 5.808], ["Al", 1.997, 0.411, 6.012], ["Al", 0.0, 7.607, 6.236], ["Al", 1.997, 14.798, 6.446], ["Al", 1.997, 3.163, 6.658], ["Al", 0.0, 10.353, 6.869], ["Al", 1.997, 17.544, 7.065], ["Al", 1.997, 5.904, 7.281], ["Al", 0.0, 13.095, 7.498], ["Al", 0.0, 1.461, 7.705], ["Al", 1.997, 8.651, 7.927], ["Al", 0.0, 15.836, 8.129], ["Al", 0.0, 4.211, 8.349], ["Al", 1.997, 11.406, 8.556], ["Al", 0.0, 18.608, 8.726], ["Al", 0.0, 6.961, 8.983], ["Al", 1.997, 14.134, 9.204], ["Al", 1.997, 2.512, 9.408], ["Al", 0.0, 9.707, 9.617], ["Al", 1.997, 16.899, 9.787], ["Al", 1.997, 5.275, 10.026], ["Al", 0.0, 12.452, 10.274], ["Al", 0.0, 0.824, 10.456], ["Al", 1.997, 8.011, 10.689], ["Al", 0.0, 15.179, 10.882], ["Al", 0.0, 3.575, 11.099], ["Al", 1.997, 10.784, 11.289], ["Al", 0.0, 17.977, 11.417], ["Al", 0.0, 6.335, 11.769], ["Al", 1.997, 13.487, 12.018], ["Al", 1.997, 1.866, 12.18], ["Al", 0.0, 9.079, 12.37], ["Al", 1.997, 16.212, 12.509], ["Al", 1.997, 4.649, 12.747], ["Al", 0.0, 11.845, 13.116], ["Al", 0.0, 0.21, 13.243], ["Al", 1.997, 7.387, 13.487], ["Al", 0.0, 14.455, 13.755], ["Al", 0.0, 2.874, 13.865], ["Al", 1.997, 10.158, 13.939], ["Al", 0.0, 17.326, 13.984], ["Al", 0.0, 5.785, 14.592], ["Al", 0.0, 8.486, 15.171], ["Al", 1.997, 15.673, 15.222], ["Al", 1.997, 12.687, 15.239], ["Al", 1.997, 1.047, 15.245], ["Al", 1.997, 4.034, 15.315], ["Al", 1.997, 9.911, 16.497], ["Al", 0.0, 17.196, 16.501], ["Al", 1.997, 6.906, 16.576], ["Al", 0.0, 2.709, 16.656], ["Al", 0.0, 14.326, 16.652], ["Al", 0.0, 0.049, 17.24], ["Al", 0.0, 11.658, 17.265], ["Al", 1.997, 4.412, 17.847], ["Al", 1.997, 16.04, 17.953], ["Al", 0.0, 8.773, 17.974], ["Al", 1.997, 1.652, 18.331], ["Al", 1.997, 13.291, 18.377], ["Al", 0.0, 6.125, 18.629], ["Al", 0.0, 17.776, 19.065], ["Al", 1.997, 10.549, 19.097], ["Al", 0.0, 3.358, 19.419], ["Al", 0.0, 14.968, 19.548], ["Al", 1.997, 7.787, 19.693], ["Al", 0.0, 0.609, 20.036], ["Al", 0.0, 12.231, 20.112], ["Al", 1.997, 5.077, 20.474], ["Al", 1.997, 16.677, 20.672], ["Al", 0.0, 9.491, 20.774], ["Al", 1.997, 2.297, 21.091], ["Al", 1.997, 13.912, 21.216], ["Al", 0.0, 6.761, 21.446], ["Al", 0.0, 18.387, 21.75], ["Al", 1.997, 11.186, 21.855], ["Al", 0.0, 4.002, 22.141], ["Al", 0.0, 15.608, 22.319], ["Al", 1.997, 8.442, 22.489], ["Al", 0.0, 1.242, 22.775], ["Al", 0.0, 12.867, 22.924], ["Al", 1.997, 5.706, 23.179], ["Al", 1.997, 17.317, 23.4], ["Al", 0.0, 10.128, 23.553], ["Al", 1.997, 2.943, 23.825], ["Al", 1.997, 14.563, 24.0], ["Al", 0.0, 7.399, 24.205], ["Al", 1.997, 0.186, 24.455], ["Al", 1.997, 11.825, 24.621], ["Al", 0.0, 4.65, 24.864], ["Al", 0.0, 16.272, 25.067], ["Al", 1.997, 9.093, 25.258], ["Al", 0.0, 1.895, 25.5], ["Al", 0.0, 13.525, 25.69], ["Al", 1.997, 6.348, 25.907], ["Al", 1.997, 17.98, 26.121], ["Al", 0.0, 10.79, 26.322]], "upper_crystal": {"fills_the_heights_above_A": 26.446, "vectors_A": [[3.9947, 0.0, 0.0], [1.9973, 18.8428, 0.0], [-1.9973, -7.1984, 0.2117]], "atoms_A": [["Al", 0.0, 10.162, 23.588]]}}, "run_times": ["r²SCAN relaxation between two leads, in our DFT code (166 atoms): 11 s on one H100.", "r²SCAN transmission in our DFT code (242 atoms): 3,540 s on 32 vCPUs (AMD EPYC 9755).", "PBEsol transmission in our DFT code (242 atoms): 130 s on one H100.", "LAK transmission in our DFT code (242 atoms): 14,782 s on 32 vCPUs (Intel Xeon)."]}